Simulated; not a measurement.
{"formula": "CsClO4", "space_group": "F-43m", "property": "band gap", "method": {"name": "HSE06, without phonons or spin–orbit coupling, but for the values that name the coupling", "program": "dft"}, "notes": ["The remaining notes are on the crystal's structure and ground state.", "A real form can lie above another if it is made at high pressure or temperature. DFT can also misrank two forms, as r²SCAN puts rutile above anatase, and hcp Co above bcc."], "caution": "The crystal's structure or ground state is in some doubt; see the notes after the results.", "values": {"band_gap_eV": 7.39, "gap_type": "direct", "valence_top_at": "Γ", "conduction_bottom_at": "Γ", "least_direct_gap_eV": 7.39, "band_gap_with_spin_orbit_eV": 7.39}, "structure": {"cell": {"a": 7.895}, "sites": [["Cs", "4a", 0, 0, 0], ["Cl", "4b", 0.5, 0.5, 0.5], ["O", "16e", 0.3939, 0.3939, 0.3939]], "relaxed_in": "r²SCAN", "starting_structure": "a calculated one from the Materials Project"}, "ground_state": {"method": "r²SCAN", "program": "dft", "energy_above_hull_meV_per_atom": 32, "band_gap_eV": 6.31, "magnetic_order": "none"}, "notes_on_the_results": {"notes": ["The valence bands are as high at L, to within 0.01 eV.", "Spin–orbit coupling doesn't change the gap in r²SCAN on this structure, and so is taken not to change HSE06's.", "The remaining notes are on the crystal's structure and ground state.", "Another structure of this formula, one from the Materials Project in space group Pnma, lies 15 meV per atom below the crystal."], "on_the_method": {"known_error": "In our tests on 19 crystals other than halides to which it gave over 6 eV, HSE06 missed the measured gap, mostly an edge of absorption, by 0.65 eV on average, and was usually too narrow."}}, "run_times": {"this_property": ["HSE06 single point (6 atoms, 4×4×4 k-mesh): 8 s on 16 vCPUs (Intel Xeon).", "r²SCAN+SOC single point with band energies (6 atoms, 4×4×4 k-mesh, with a search for the band edges over many further k-points): 6 s on 16 vCPUs (AMD EPYC).", "Together these used 3.7 vCPU-minutes.", "Of these, the runs added for a study of the band edges with spin–orbit coupling (methods run: r²SCAN+SOC) used 96 vCPU-seconds.", "A calculation may also rest on runs that weren't added for it."]}}